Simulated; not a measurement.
{"formula": "La8CoNi2Ir", "space_group": "P2/m", "property": "orbital make-up of the electronic states", "method": {"name": "r²SCAN, with Löwdin's projections of the states", "program": "our DFT code", "known_error": "In our tests on 61 crystals, our DFT code and VASP agreed within 0.05 eV on a centre and 1 point on a share nine times in ten, but another choice of orbitals often changes a share by 10 to 60% of itself, and typically moves a centre by 0.1 eV, or by 0.3 for an early metal's d and 0.7 for a metal's p."}, "notes": ["Our DFT code projects the states on free atoms' orbitals, made orthogonal by Löwdin's method, and our own script averages over energy, so counts and shares are approximate.", "A shell's centre is the mean energy of the middle 80% of its filled states, over all its element's atoms, and its marks are the means around their 10% and 90% points. Its count includes its share of the bonds, so a formally empty shell has one too.", "Energies are from the Fermi level, and states are counted down to −12 eV, or −17 for La 5d. A shell may have gaps between its marks, so its centre is a mean and needn't be a level. Weight in a distant band can pull a mark far out, and the centre too.", "Densities of states are of both spins, and are converged to about 5%, except beside narrow peaks and in dips. Those at the Fermi level are averaged over about 0.1 eV, so beside a steep edge they take in its tail.", "The rest of the states lies in shells that aren't named, such as most elements' outer s, or in no orbital, as between the atoms. Most metals' empty p shells aren't projected on, so their neighbours' counts and shares take in part of that weight.", "The d shell of La is wide enough to take in part of the neighbours' states, so its weight in the filled states and at the Fermi level can be too high.", "The f shell of La is empty in the free atom, so its count is mixed in from other states, and its weight in the filled states and at the Fermi level depends much on the projection.", "These states are calculated without spin–orbit coupling, which would split Ir 5d.", "The remaining notes are on the crystal's structure and ground state.", "r²SCAN puts the magnetic metals Cr, Fe and Co too low in energy beside many of their compounds, so one that has been made can seem unstable, most of all where that element is among its competing phases."], "structure": {"cell": {"a": 6.419, "b": 8.492, "c": 6.816, "beta": 92.28}, "sites": [["La", "2m", 0.3749, 0, 0.2613], ["La", "2n", 0.3821, 0.5, 0.2603], ["La", "4o", 0.1309, 0.2399, 0.7747], ["Co", "1a", 0, 0, 0], ["Ni", "2l", 0.5, 0.25, 0.5], ["Ir", "1b", 0, 0.5, 0]], "relaxed_in": "r²SCAN", "starting_structure": "a calculated one from the Alexandria database"}, "values": {"filled_shells": {"La 5d": {"electrons_per_atom": 2.2, "centre_eV": -1.68, "lower_mark_eV": -3.2, "upper_mark_eV": -0.3}, "La 4f": {"electrons_per_atom": 0.2, "centre_eV": -1.76, "lower_mark_eV": -3.1, "upper_mark_eV": -0.2}, "Co 3d": {"electrons_per_atom": 7.9, "centre_eV": -1.77, "lower_mark_eV": -2.2, "upper_mark_eV": -1.4}, "Ni 3d": {"electrons_per_atom": 8.8, "centre_eV": -2.3, "lower_mark_eV": -2.7, "upper_mark_eV": -1.9}, "Ir 5d": {"electrons_per_atom": 7.9, "centre_eV": -3.0, "lower_mark_eV": -3.4, "upper_mark_eV": -2.2}}, "states_at_the_fermi_level_per_eV_per_atom": 0.72, "mean_states_per_eV_per_atom_in_ranges_from_the_fermi_level": {"−1.5 to 0 eV": 0.76, "−0.3 to 0 eV": 0.84, "0 to 0.3 eV": 0.85, "0 to 1.5 eV": 1.42}, "shares_at_the_fermi_level_percent": {"La 5d": 71, "La 4f": 7, "Ni 3d": 4, "Co 3d": 3, "Ir 5d": 1, "the rest": 14}, "states_at_the_fermi_level_per_eV_per_atom_of_its_element": {"La 5d": 0.77, "La 4f": 0.072, "Co 3d": 0.24, "Ni 3d": 0.17, "Ir 5d": 0.11}}, "ground_state": {"method": "r²SCAN", "program": "our DFT code", "energy_above_hull_meV_per_atom": 66, "magnetic_order": "none"}, "notes_on_the_results": {"notes": ["Within 1.5 eV of the Fermi level the density of states, per eV and atom and averaged over about 0.1 eV, is highest (1.85) at +0.90 eV. Within 1.5 eV of the Fermi level it is lowest (0.48) at −0.75 eV."]}, "run_times": {"this_property": ["Our DFT code, r²SCAN single point with density of states (12 atoms, 150 k-points, 800-point k-mesh for the density of states): 2.4 min on 16 vCPUs (Intel Xeon)."]}}